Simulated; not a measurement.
{"formula": "MgHg2Cd2Te5", "space_group": "I-4m2", "property": "point defect", "of": {"defect": "Cd vacancy"}, "method": {"name": "HSE06 supercell at one k-point, with the atoms held where r²SCAN+rVV10 left them after a search in PBEsol, and corrected for its size", "program": "VASP 6.6.1, with our DFT code for the band gap and the permittivities, and pydefect 0.10.1 for the correction", "known_error": "This sort of defect wasn't checked systematically, but donors' levels deeper than 0.1 eV were 0.3 eV from measured ones on average, and anion vacancies' 0.5 eV."}, "notes": ["Charges from +4 to −2 were calculated, in a supercell of 50 atoms whose images lie 10.3 Å apart. There, at one mean-value k-point, away from Γ, VASP relaxed 36 defect structures with PBEsol, and then, with r²SCAN+rVV10, the best at each charge that the defect held. A relaxation stops, often at its first step in the second functional, once it is predicted to gain under 4 meV more in the first or 8 meV in the second, and that gain is counted. One that runs out of steps may have up to 50 meV left. The size correction (after Kumagai and Oba) uses a static permittivity taken as 12.0 to 14.0 by axis. In our DFT code's perturbation theory with r²SCAN a polar vibration is too near zero in frequency to fix the permittivity, and that vibration is taken as real and very soft.", "At a charge of 0 or above, the vacancy's holes can bond the anions around it in many ways. So further starting structures brought those anions together, or moved one towards the empty site. The most promising new structures, if any, were also relaxed in r²SCAN+rVV10, and count where it finds them clearly lower. A still lower one isn't ruled out.", "The remaining notes are on the crystal's structure and ground state.", "The ground state's two gaps alone don't show whether spin–orbit coupling has inverted the bands.", "Without spin–orbit coupling, a narrow gap in r²SCAN+rVV10 of a compound of Sb, Te, Hg or Tl can be too wide as well as too narrow.", "With spin–orbit coupling a gap in r²SCAN+rVV10 is usually too narrow, unless the bands are inverted, so it needn't be nearer the real one than the gap without."], "caution": "Some of these results are doubtful; see the notes after them.", "values": {"host_band_gap_eV": 1.05, "stable_charges": [2, -2], "further_charges_may_be_stable": true, "transition_levels": [{"charges": "+2/-2", "above_valence_band_eV": 0.34, "below_conduction_band_eV": 0.71}]}, "structure": {"cell": {"a": 4.606, "c": 32.434}, "sites": [["Mg", "2a", 0, 0, 0], ["Hg", "4e", 0, 0, 0.1997], ["Cd", "4e", 0, 0, 0.401], ["Te", "2c", 0, 0.5, 0.25], ["Te", "4f", 0, 0.5, 0.0484], ["Te", "4f", 0, 0.5, 0.6491]], "relaxed_in": "r²SCAN+rVV10", "starting_structure": "a calculated one, made by putting other elements into a structure from the Materials Project or the Crystallography Open Database and relaxing it with the learned potential PET-OMat"}, "ground_state": {"method": "r²SCAN+rVV10", "program": "our DFT code", "energy_above_hull_meV_per_atom": 4, "magnetic_order": "none"}, "notes_on_the_results": {"notes": ["VASP then ran HSE06 on six of the defect's structures and on the perfect cell, with the atoms held. Those are the states that were stable in r²SCAN or might become so, and the hybrid hasn't tested any other charge. The valence-band top is the perfect cell's highest level, moved by r²SCAN's step from its k-point to the true top, and the gap of 1.0 eV is HSE06's by our DFT code. These values leave out spin–orbit coupling, which narrows the ground state's gap by 0.23 eV.", "As the Fermi level rises through the gap, the defect's charge goes from +2 to −2. (+2/−2) lies 0.34 eV above the valence-band top and 0.71 eV below the conduction-band bottom. It takes more than one electron at once (negative U), and there the charge +1 lies 0.50 eV higher, 0 lies 0.05 eV higher and −1 lies 0.12 eV higher.", "Counting from the valence-band top, the study from r²SCAN+rVV10's energies, in the same gap, has (+2/0) at 0.17 eV; (0/−2) at 0.19 eV.", "At a charge of −2, its 4 nearest Te (at first 2.82 Å away) move about 0.3 Å inwards. At a charge of +2, one Te atom nearby moves 3.5 Å, into the empty site, and then has 3 Te at 2.94 Å.", "At a charge of +2 it has in effect become Te on Cd's site beside a vacancy of Te. No barrier to that change was calculated, so a plain vacancy may persist, with other levels. Only the nearest neighbours are listed, so longer bonds may be left out."]}, "run_times": {"this_property": ["Our DFT code, r²SCAN single point, 2 runs (10 atoms): 11 s (25 k-points) and 16 s (128 k-points) on 4 vCPUs (Intel Xeon 6975P-C).", "Our DFT code, r²SCAN single point with band energies (10 atoms, 81 k-points, bands at 53 k-points): 14 s on 16 vCPUs (Intel Xeon).", "Our DFT code, r²SCAN single point with band energies, 2 runs (10 atoms, 81 k-points): 10 s (bands at 4 k-points) and 18 s (bands at 3 k-points) on 4 vCPUs (Intel Xeon 6975P-C).", "Our DFT code, HSE06 single point (10 atoms, 49 k-points): 92 s on 16 vCPUs (AMD EPYC).", "Our DFT code, r²SCAN DFPT Γ-point phonons, permittivity and Born charges with their ground state (10 atoms, 128 k-points, further k-points of its own for the field's response): 8 s on one H100 GPU.", "pydefect, finite-size charge corrections, 40 runs: 2 to 3 s each on 4 vCPUs (AMD EPYC), summing to 99 s.", "Its runs, timed or not, include those on the perfect crystal, and the semilocal search for the defect's structures."]}}